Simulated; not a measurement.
{"formula": "Np(IO3)4", "space_group": "P4_2/n", "property": "electric field gradients and quadrupole couplings", "method": {"name": "r²SCAN+rVV10", "program": "dft", "known_error": "In our tests on 74 crystals, none a known magnet or with a U, 83 quadrupole couplings lay typically 10% from the measured ones, but small ones can be far off, and in four salts with nearly degenerate d orbitals Fe's Mössbauer splittings were mostly 1.6 to 3 times too large."}, "notes": ["The gradients are for atoms at rest. Vzz is the tensor's principal value of largest size. A coupling is the size of eQVzz/h, for the isotope's tabulated quadrupole moment Q (Stone, IAEA, INDC(NDS)-0833, 2021). A site's number counts its element's sites in the structure's order.", "Spin–orbit coupling is left out, which can move the gradients at and beside Np and I. In our tests it moved some heavy elements' by next to nothing, and Bi's in Bi₂Se₃ by over half.", "The gradients are those of the magnetic state, whose order, uneven filling of the orbitals or slight distortion can give a site a gradient or an asymmetry that the structure's symmetry forbids. Where it makes a site's atoms differ, the largest is given. An NQR line leaves out the hyperfine field of that order, which would split it.", "The remaining notes are on the crystal's structure and ground state.", "A partly filled 5f shell has several states in r²SCAN, and a calculation can end in one that is up to 0.1 eV per atom above the lowest, with another gap and another ranking of the magnetic orders.", "The ground state's moments on neptunium are the spins alone, without the orbital moments that spin–orbit coupling brings. The real moments on neptunium, and their order, may be quite different, or they may vanish.", "r²SCAN puts the filled 5f levels of neptunium too high and the empty ones too low, so the real gap may be much wider than r²SCAN's, as it was by 1.5 to 2 eV in our tests of three dioxides.", "With spin–orbit coupling a gap in r²SCAN+rVV10 is usually too narrow, so it needn't be nearer the real one than the gap without.", "r²SCAN+rVV10 can choose the wrong magnetic order, or give one to a crystal that really has none."], "caution": "The crystal's structure or ground state is in some doubt; see the notes after the results.", "values": {"sites": {"Np": {"Vzz_1e21_V_per_m2": null}, "I": {"Vzz_1e21_V_per_m2": -54.4, "asymmetry": 0.27, "Vzz_axis": "at right angles to c", "isotope": "127I", "quadrupole_coupling_size_MHz": 905, "highest_NQR_line_MHz": 267}, "O1": {"Vzz_1e21_V_per_m2": 14.9, "asymmetry": 0.21, "isotope": "17O", "quadrupole_coupling_size_MHz": 9.23, "highest_NQR_line_MHz": 2.74}, "O2": {"Vzz_1e21_V_per_m2": 13.9, "asymmetry": 0.1, "isotope": "17O", "quadrupole_coupling_size_MHz": 8.58, "highest_NQR_line_MHz": 2.57}, "O3": {"Vzz_1e21_V_per_m2": 13.9, "asymmetry": 0.48, "isotope": "17O", "quadrupole_coupling_size_MHz": 8.59, "highest_NQR_line_MHz": 2.48}}}, "structure": {"origin_choice": 2, "cell": {"a": 9.771, "c": 5.297}, "sites": [["Np", "2a", 0.25, 0.25, 0.25], ["I", "8g", 0.0289, 0.7488, 0.22], ["O", "8g", 0.0565, 0.3352, 0.0436], ["O", "8g", 0.0922, 0.326, 0.5514], ["O", "8g", 0.1259, 0.8356, 0.7545]], "relaxed_in": "r²SCAN+rVV10", "starting_structure": "a measured one from the Crystallography Open Database"}, "ground_state": {"method": "r²SCAN+rVV10", "program": "dft", "energy_above_hull_meV_per_atom": 6, "magnetic_order": "ferromagnetic", "kind_of_order_is_decided_in_this_method": false}, "notes_on_the_results": {"notes": ["In 10²¹ V/m², Vzz comes out as −10.5 (asymmetry 0.00) at Np. That isn't given as a value, since the f shell may be partly filled, and this calculation can't be relied on for which of its orbitals are filled.", "By Löwdin's projections, I's p orbital along the axis of Vzz holds 1.15 electrons, and the two across it 0.84 each on average. These counts move charge from anions to cations, so they compare only between sites with like neighbours, and to about 0.03 electron. In our tests such counts followed large changes of a gradient, but not always those of about 10%.", "The remaining notes are on the crystal's structure and ground state.", "The magnetic order is undecided, since the lowest states are too close to rank with confidence.", "The ground state's band edges weren't searched for again with spin–orbit coupling, so its gap with that may be too wide."]}, "run_times": {"this_property": ["r²SCAN+rVV10 single point with electric field gradients (34 atoms, 72 k-points, spin-polarised): 56 s on 16 vCPUs (AMD EPYC).", "r²SCAN+rVV10 single point (34 atoms, 72 k-points, spin-polarised): 84 s on 16 vCPUs (AMD EPYC).", "Together these used 37 vCPU-minutes."]}}